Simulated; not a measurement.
{"material": "amorphous SiO₂/largely crystalline HfO₂ with an oxide layer of 75% Rb and 25% Ti", "family": "dipole layers between amorphous silica and largely crystalline hafnia", "design": {"dopant": "Ti", "codopant": "Rb", "share": 75}, "added_cations_1e14_per_cm2": {"Rb": 5.44, "Ti": 1.81}, "method": "Learned potentials made this structure. NEP89 quenched the two films, and PET-MAD relaxed them, and then, with every mass set to 25 u, melted the middle of the stack at 5000 K, held it at 3200 K for 4.5 ps, cooled it to 1400 K in 9 ps and then to 100 K, and relaxed it. r²SCAN at 500 eV (PAW, Γ point, dipole correction) then relaxed it for up to 12 steps, towards 0.12 eV/Å. Atoms tagged 0 stayed where the potentials put them, and those tagged 2 moved as one body. The undoped stacks' and crystalline oxides' values were calculated beforehand in the DFT code, with the same PAW files. A threshold shift is the vacuum step of a blank, which is the same stack with a layer of HfO₂, less this stack's.", "check_against_measurements": "This method missed its check: for six elements, differences between mean shifts were 0.32 V off, where 0.25 was allowed and predicting no change gives 0.44. That supports a large change's direction, and not its size. The other quantities are unchecked. No measured shift was compared for Rb. Measured with Ti alone, in other stacks: about +0.25 V for 1 nm of its oxide (Maeng et al., Applied Physics Letters 96, 082905, 2010).", "limits": "There is no silicon channel, gate metal or fixed charge, and the layer was put at the interface by hand. The potentials have no explicit long-range electrostatics. PET-MAD's energies favour large dipoles more than r²SCAN's do, so it probably exaggerates differences between layers. The slab's free faces can set its gap. The melt's height is fixed by an assumed volume for each oxide, which the added thickness mostly repeats.", "note": "This is one small glass. Its step scatters from glass to glass by 0.6 to 1.2 V, depending on the layer, so only the mean of many is a prediction. A state's shares are as the DFT code divides it among the atoms, and another division would give other shares.", "zero_of_the_shifts": "The blank only adds HfO₂ to HfO₂, which should shift nothing, yet its vacuum step lies 0.26 ± 0.05 V from that of the stack with no layer, for an unknown cause. So the zero of these shifts is unsure by about that much, and those from the blank were mostly more negative than the measured ones.", "threshold_shift_of_all_cells_V": {"mean": -1.564, "standard_error": 0.106, "cells": 126, "mean_from_the_stack_with_no_layer": -1.302}, "r2SCAN": {"vacuum_step_hafnia_less_silica_eV": 0.958, "slab_gap_eV": 3.39, "highest_filled_state_shares": {"O": 0.94, "Si": 0.0, "Hf": 0.05, "Rb": 0.01, "Ti": 0.0}, "lowest_empty_state_shares": {"O": 0.69, "Si": 0.26, "Hf": 0.0, "Rb": 0.03, "Ti": 0.02}, "threshold_shift_V": -2.863, "largest_force_left_eV_per_angstrom": 0.075, "dopants": {"Rb": {"effective_coordination_number": 6.13, "oxygen_bond_angstrom": 2.961, "share_of_its_oxygens_on_Si": 0.7, "share_of_its_oxygens_on_Hf": 0.3}, "Ti": {"effective_coordination_number": 4.42, "oxygen_bond_angstrom": 1.877, "share_of_its_oxygens_on_Si": 0.22, "share_of_its_oxygens_on_Hf": 0.67}}, "Si_O_Si_bridges": 45, "oxygens_on_one_Si": 6, "O_O_bonds": 0}, "structure_from_the_learned_potentials": {"cell_angstrom": [10.5, 10.5, 30.0], "elements": "O O O O O Si O Si O O O O Si O Si O Si O Si O O O O Si O Si Si Si O Si O O O Si O Si Si O Si Si O O Si O O Si O Si O O O O O O O Si Si O O O O Si O O O O O O Si O O Si O Hf O O O O Hf Hf O O Hf O O Hf O O Hf O Hf O O O O O Hf O Hf O O O O O O O Hf O O O Hf Hf Hf O O Hf O Hf Hf O O O Hf Hf Hf O O O O O O Hf Hf Hf O O Hf O O O O O O Hf O Rb O O Rb O Rb O Rb O Ti O Rb Ti Rb", "tags": "000101110101011001100000000101101110000000101101110011000101111110111101122221211211221121212222121122221221211221121212221111222112111211111212111111111111111", "positions_angstrom": [[1.98, 3.914, 8.253], [7.871, 2.614, 8.371], [5.545, 5.747, 6.875], [4.289, 6.908, 9.186], [4.013, 0.08, 6.295], [9.954, 2.359, 13.761], [3.402, 4.973, 10.692], [1.871, 1.719, 12.196], [9.98, 6.447, 5.493], [7.062, 3.933, 15.151], [4.756, 4.007, 8.642], [6.942, 10.353, 12.377], [0.583, 4.335, 8.982], [5.791, 8.721, 10.697], [3.098, 9.714, 12.524], [0.914, 9.46, 9.232], [7.845, 2.907, 6.756], [5.496, 2.417, 16.642], [2.07, 10.44, 9.854], [8.814, 4.104, 6.235], [8.344, 1.584, 5.92], [6.611, 7.559, 8.552], [1.002, 4.284, 5.839], [5.262, 9.753, 6.911], [1.362, 9.98, 6.719], [8.335, 0.04, 6.443], [10.143, 5.045, 6.334], [8.541, 0.307, 12.08], [5.351, 8.254, 6.287], [6.41, 6.073, 12.316], [1.393, 1.083, 10.765], [2.798, 0.661, 8.546], [9.69, 3.605, 12.716], [6.009, 9.042, 12.249], [1.995, 9.026, 13.338], [9.176, 7.733, 6.132], [5.084, 4.227, 7.073], [10.095, 8.07, 7.428], [2.203, 3.553, 6.665], [0.196, 9.522, 7.784], [6.27, 3.27, 6.505], [4.989, 9.603, 8.498], [6.136, 3.712, 13.868], [9.394, 0.018, 7.698], [8.531, 1.369, 10.732], [4.602, 5.376, 9.774], [2.123, 1.965, 6.36], [2.025, 4.828, 11.573], [6.545, 7.614, 12.81], [5.884, 5.691, 10.789], [6.756, 10.362, 6.782], [8.835, 9.25, 5.514], [10.18, 3.006, 15.19], [4.63, 9.341, 12.98], [10.26, 2.956, 9.155], [2.582, 0.539, 6.947], [6.294, 7.138, 7.005], [3.074, 9.6, 10.814], [7.734, 7.048, 6.324], [1.825, 5.739, 12.8], [8.341, 3.977, 10.451], [8.328, 4.101, 12.053], [8.007, 5.666, 12.35], [2.204, 3.242, 11.918], [3.175, 0.884, 12.685], [10.331, 5.324, 7.936], [4.98, 2.632, 13.97], [0.834, 5.044, 10.398], [8.786, 2.602, 9.704], [7.044, 3.261, 12.568], [3.7, 4.014, 6.257], [5.302, 8.204, 9.295], [6.667, 2.515, 18.803], [1.713, 7.285, 22.979], [5.211, 0.602, 24.507], [10.463, 0.915, 22.68], [5.21, 3.409, 24.445], [7.254, 5.366, 19.912], [8.714, 2.035, 22.974], [5.231, 0.914, 18.276], [8.559, 5.016, 17.424], [1.711, 0.602, 24.502], [3.441, 3.045, 20.316], [4.918, 9.853, 19.722], [5.215, 8.662, 24.453], [5.214, 7.286, 22.984], [7.094, 10.441, 18.516], [8.671, 7.681, 20.697], [3.464, 9.95, 24.078], [10.439, 7.614, 18.698], [10.465, 9.952, 24.076], [9.987, 10.327, 18.542], [3.463, 0.916, 22.687], [8.714, 5.849, 24.504], [5.208, 5.848, 24.507], [6.967, 8.694, 22.502], [10.353, 9.132, 20.139], [10.463, 6.168, 22.685], [8.661, 1.218, 18.933], [5.306, 7.525, 20.826], [1.712, 5.848, 24.5], [3.463, 6.169, 22.684], [1.709, 3.409, 24.44], [6.962, 6.17, 22.692], [3.596, 1.893, 18.768], [3.456, 3.438, 22.49], [10.46, 4.698, 24.069], [1.803, 9.731, 19.975], [10.463, 8.689, 22.499], [0.996, 5.191, 17.322], [0.2, 3.462, 20.394], [3.459, 4.699, 24.071], [5.212, 2.034, 22.978], [8.704, 2.564, 20.666], [8.42, 2.353, 17.124], [6.964, 9.952, 24.083], [5.23, 2.15, 20.944], [1.712, 2.034, 22.971], [6.928, 9.047, 20.188], [1.716, 8.66, 24.448], [8.712, 3.41, 24.443], [10.458, 3.44, 22.486], [1.469, 6.195, 19.043], [5.402, 6.222, 19.106], [8.686, 6.452, 18.982], [5.805, 5.064, 17.516], [6.961, 3.443, 22.492], [6.963, 0.92, 22.693], [8.715, 8.661, 24.456], [1.715, 7.308, 20.852], [4.589, 0.091, 16.541], [6.961, 4.699, 24.076], [6.688, 3.555, 20.464], [3.366, 8.615, 20.351], [6.952, 7.642, 18.661], [8.718, 0.603, 24.504], [10.061, 3.765, 17.023], [1.68, 2.162, 20.924], [4.856, 4.576, 20.14], [2.024, 4.473, 19.912], [10.462, 2.592, 18.618], [3.472, 8.692, 22.497], [3.444, 7.073, 18.848], [8.714, 7.288, 22.984], [2.762, 2.236, 15.77], [1.692, 0.047, 17.097], [8.574, 10.249, 20.593], [0.775, 1.561, 13.332], [5.222, 1.833, 10.823], [8.79, 1.236, 13.456], [7.486, 10.171, 15.694], [5.562, 5.204, 13.385], [0.003, 7.484, 13.644], [9.383, 9.519, 11.879], [6.878, 3.637, 16.997], [10.128, 5.288, 19.832], [3.021, 5.032, 15.208], [4.269, 1.622, 15.444], [9.287, 7.373, 10.195]]}, "structure_after_r2SCAN": {"cell_angstrom": [10.5, 10.5, 30.0], "elements": "O O O O O Si O Si O O O O Si O Si O Si O Si O O O O Si O Si Si Si O Si O O O Si O Si Si O Si Si O O Si O O Si O Si O O O O O O O Si Si O O O O Si O O O O O O Si O O Si O Hf O O O O Hf Hf O O Hf O O Hf O O Hf O Hf O O O O O Hf O Hf O O O O O O O Hf O O O Hf Hf Hf O O Hf O Hf Hf O O O Hf Hf Hf O O O O O O Hf Hf Hf O O Hf O O O O O O Hf O Rb O O Rb O Rb O Rb O Ti O Rb Ti Rb", "tags": "000101110101011001100000000101101110000000101101110011000101111110111101122221211211221121212222121122221221211221121212221111222112111211111212111111111111111", "positions_angstrom": [[1.98, 3.914, 8.253], [7.871, 2.614, 8.371], [5.545, 5.747, 6.875], [4.226, 6.871, 9.079], [4.013, 0.08, 6.295], [9.661, 2.282, 13.768], [3.365, 4.952, 10.704], [1.686, 1.752, 12.232], [9.98, 6.447, 5.493], [6.603, 3.962, 15.081], [4.756, 4.007, 8.642], [6.775, 10.35, 12.164], [0.583, 4.335, 8.982], [5.528, 8.597, 10.719], [2.965, 9.709, 12.552], [0.914, 9.46, 9.232], [7.845, 2.907, 6.756], [4.787, 2.44, 16.348], [2.033, 10.483, 9.859], [8.814, 4.104, 6.235], [8.344, 1.584, 5.92], [6.611, 7.559, 8.552], [1.002, 4.284, 5.839], [5.262, 9.753, 6.911], [1.362, 9.98, 6.719], [8.335, 0.04, 6.443], [10.143, 5.045, 6.334], [8.388, 0.274, 11.982], [5.351, 8.254, 6.287], [6.273, 6.111, 12.274], [1.357, 1.139, 10.742], [2.798, 0.661, 8.546], [9.466, 3.623, 12.838], [5.846, 9.039, 12.216], [1.848, 8.929, 13.242], [9.176, 7.733, 6.132], [5.084, 4.227, 7.073], [10.095, 8.07, 7.428], [2.203, 3.553, 6.665], [0.196, 9.522, 7.784], [6.27, 3.27, 6.505], [4.989, 9.603, 8.498], [5.802, 3.733, 13.731], [9.394, 0.018, 7.698], [8.491, 1.359, 10.675], [4.544, 5.372, 9.755], [2.123, 1.965, 6.36], [1.974, 4.851, 11.597], [6.408, 7.642, 12.809], [5.841, 5.736, 10.711], [6.756, 10.362, 6.782], [8.835, 9.25, 5.514], [9.725, 2.722, 15.279], [4.518, 9.426, 13.012], [10.26, 2.956, 9.155], [2.582, 0.539, 6.947], [6.294, 7.138, 7.005], [3.033, 9.696, 10.847], [7.734, 7.048, 6.324], [1.706, 5.802, 12.78], [8.339, 3.987, 10.473], [8.159, 4.116, 12.071], [7.861, 5.687, 12.356], [2.078, 3.264, 11.971], [2.923, 0.872, 12.843], [10.331, 5.324, 7.936], [4.666, 2.635, 13.687], [0.822, 5.058, 10.383], [8.775, 2.622, 9.71], [6.833, 3.302, 12.494], [3.7, 4.014, 6.257], [5.246, 8.159, 9.253], [5.753, 2.609, 18.612], [0.752, 7.335, 22.802], [4.25, 0.652, 24.329], [9.502, 0.966, 22.503], [4.249, 3.459, 24.267], [6.298, 5.424, 19.756], [7.753, 2.085, 22.796], [4.341, 1.0, 18.046], [7.659, 5.033, 17.325], [0.75, 0.653, 24.324], [2.503, 3.111, 20.136], [3.955, 9.92, 19.48], [4.254, 8.712, 24.275], [4.253, 7.336, 22.806], [6.173, 10.523, 18.367], [7.72, 7.724, 20.535], [2.503, 10.001, 23.901], [9.48, 7.661, 18.505], [9.504, 10.003, 23.899], [9.086, 10.372, 18.379], [2.502, 0.967, 22.509], [7.752, 5.9, 24.326], [4.247, 5.899, 24.329], [6.006, 8.744, 22.324], [9.445, 9.153, 19.976], [9.502, 6.219, 22.507], [7.769, 1.244, 18.822], [4.35, 7.597, 20.635], [0.75, 5.899, 24.322], [2.502, 6.22, 22.506], [0.748, 3.46, 24.262], [6.001, 6.22, 22.514], [2.739, 2.069, 18.501], [2.495, 3.489, 22.312], [9.499, 4.748, 23.891], [0.878, 9.815, 19.809], [9.502, 8.74, 22.321], [0.084, 5.235, 17.146], [-0.728, 3.546, 20.258], [2.498, 4.749, 23.893], [4.251, 2.085, 22.8], [7.765, 2.617, 20.5], [7.578, 2.363, 17.004], [6.003, 10.002, 23.905], [4.283, 2.205, 20.753], [0.751, 2.084, 22.793], [5.978, 9.1, 20.018], [0.755, 8.71, 24.27], [7.751, 3.461, 24.265], [9.497, 3.49, 22.308], [0.522, 6.252, 18.873], [4.464, 6.272, 18.94], [7.742, 6.507, 18.837], [4.89, 5.118, 17.32], [6.0, 3.494, 22.314], [6.002, 0.97, 22.515], [7.754, 8.712, 24.278], [0.731, 7.401, 20.652], [3.721, 0.2, 16.31], [6.0, 4.75, 23.898], [5.743, 3.611, 20.304], [2.426, 8.677, 20.168], [6.014, 7.695, 18.499], [7.757, 0.653, 24.326], [9.179, 3.778, 16.91], [0.747, 2.223, 20.738], [3.914, 4.64, 19.968], [1.086, 4.545, 19.754], [9.595, 2.651, 18.489], [2.511, 8.743, 22.319], [2.501, 7.106, 18.672], [7.753, 7.339, 22.807], [2.202, 2.427, 15.258], [0.83, 0.61, 17.085], [7.653, 10.279, 20.434], [0.47, 1.539, 13.217], [4.974, 1.881, 10.869], [8.517, 1.182, 13.366], [6.882, 10.511, 15.56], [5.314, 5.247, 13.232], [-0.185, 7.506, 13.81], [9.239, 9.489, 11.815], [6.046, 3.701, 16.9], [9.2, 5.362, 19.688], [2.583, 5.16, 15.401], [3.644, 1.638, 15.059], [9.435, 7.311, 10.309]]}, "run_times": ["melt and quench of 2 cells with the learned potential PET-MAD, 64 runs (159 atoms): 2,963 to 5,869 s each on 4 vCPUs (AMD EPYC, Intel Xeon).", "r²SCAN relaxation, 126 runs (159 atoms): 98 to 1,283 s each on 16 vCPUs (AMD EPYC, Intel Xeon).", "HSE06 single point, 4 runs (159 atoms): 597 to 708 s each on 16 vCPUs (AMD EPYC)."]}